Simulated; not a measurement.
{"formula": "Ba4LaTiNb3O15", "space_group": "P3m1", "property": "relaxed structure and formation energy", "method": {"name": "r²SCAN", "program": "dft", "known_error": "On oxides and halides in our tests, it missed measured formation enthalpies by 0.07 eV per atom and volumes by 1% on average. Its competing phases and elements may have used any of our builds. Put on one zero, their energies agreed within 0.13 meV per atom in nine of ten, but about one magnetic run in fifty ended in another state."}, "notes": ["A learned potential took the relaxation's first steps, and DFT finished it. No distortion of lower symmetry was looked for, except any that an order of spins or orbitals brings, so the crystal may be unstable against one.", "The hull is built from a list of measured and predicted phases of these elements, in the same method. Most of those were relaxed by a learned potential and then loosely by DFT, which in a few left the potential's cell as it was.", "In our tests the cohesive energies of 22 transition metals missed by 0.4 eV per atom on average, and a compound carries its elements' errors in proportion.", "A label such as Ba1 counts that element's sites, in the structure's order.", "The relaxed crystal is itself among the listed phases, one from the Materials Project.", "In a wide-gap oxide of Ti, V, Nb, Ta, Mo or W, the gap in r²SCAN is typically 0 to 15% below the measured edge of absorption, by our tests."], "structure": {"cell": {"a": 5.74, "c": 11.538}, "sites": [["Ba", "1a", 0, 0, 0], ["Ba", "1a", 0, 0, 0.3754], ["Ba", "1b", "1/3", "2/3", 0.5874], ["Ba", "1c", "2/3", "1/3", 0.7924], ["La", "1b", "1/3", "2/3", 0.2362], ["Ti", "1b", "1/3", "2/3", 0.9057], ["Nb", "1a", 0, 0, 0.6933], ["Nb", "1c", "2/3", "1/3", 0.1094], ["Nb", "1c", "2/3", "1/3", 0.4725], ["O", "3d", 0.1651, 0.8349, 0.7879], ["O", "3d", 0.4958, 0.5042, 0.9874], ["O", "3d", 0.5002, 0.4998, 0.3921], ["O", "3d", 0.8316, 0.1684, 0.1847], ["O", "3d", 0.8343, 0.1657, 0.5889]], "relaxed_in": "r²SCAN", "before_relaxation": {"source": "a calculated one from the Alexandria database", "space_group": "P3m1", "cell": {"a": 5.814, "c": 11.716}, "sites": [["Ba", "1a", 0, 0, 0], ["Ba", "1a", 0, 0, 0.3751], ["Ba", "1b", "1/3", "2/3", 0.5868], ["Ba", "1c", "2/3", "1/3", 0.7913], ["La", "1b", "1/3", "2/3", 0.2425], ["Ti", "1b", "1/3", "2/3", 0.9064], ["Nb", "1a", 0, 0, 0.6934], ["Nb", "1c", "2/3", "1/3", 0.1087], ["Nb", "1c", "2/3", "1/3", 0.473], ["O", "3d", 0.1652, 0.8348, 0.7855], ["O", "3d", 0.4959, 0.5041, 0.9841], ["O", "3d", 0.4995, 0.5005, 0.3901], ["O", "3d", 0.832, 0.168, 0.1834], ["O", "3d", 0.8338, 0.1662, 0.5862]]}}, "values": {"formation_energy_eV_per_atom": -3.269, "energy_above_hull_meV_per_atom": 40, "cohesive_energy_eV_per_atom": 6.55, "band_gap_eV": 3.18, "gap_is_direct": true, "least_direct_gap_eV": 3.18, "density_g_per_cm3": 6.33, "volume_Å3_per_atom": 13.72, "magnetic_order": "none", "dimensions_of_bonding": 3, "is_polar": true, "nearest_neighbours_Å": {"Nb–O": 1.86, "Ti–O": 1.87, "La–O": 2.45, "Ba–O": 2.71}, "neighbours": {"Ba1, Ba2, Ba3 and Ba4": "12 O at 2.71 to 2.96 Å", "La": "12 O (3 at 2.45, 6 at 2.93 and 3 at 3.29 Å) [LaO₁₂ anticuboctahedron]", "Ti": "6 O (3 at 1.87 and 3 at 2.16 Å) [TiO₆ octahedron, uneven bonds, angles 84 to 97°]", "Nb1": "6 O (3 at 1.97 and 3 at 2.04 Å) [NbO₆ octahedron]", "Nb2 and Nb3": "6 O (3 at 1.86 to 1.90 and 3 at 2.14 to 2.21 Å) [NbO₆ octahedron, uneven bonds, angles 84 to 100°]", "O1": "1 Nb at 1.97 Å, 1 Ti at 2.16 Å (Nb–O–Ti 175°) and 4 Ba (1 at 2.86, 2 at 2.87 and 1 at 2.95 Å)", "O2": "1 Ti at 1.87 Å, 1 Nb at 2.21 Å (Ti–O–Nb 171°), 3 Ba (1 at 2.82 and 2 at 2.87 Å) and 1 La at 3.29 Å", "O3": "1 Nb at 1.90 Å, 1 La at 2.45 Å and 3 Ba (1 at 2.80 and 2 at 2.88 Å)", "O4": "1 Nb at 1.86 Å, 2 Ba at 2.71 and 2.76 Å and 2 La at 2.93 Å", "O5": "2 Nb at 2.04 and 2.14 Å (177° apart) and 4 Ba (2 at 2.87, 1 at 2.88 and 1 at 2.96 Å)"}, "shortest_distances_of_other_pairs_Å": {"Ba–Ti": 3.49, "Ba–Nb": 3.5, "La–Nb": 3.62, "Ba–La": 3.68, "La–Ti": 3.81}, "lowest_mixture_of_other_formulas": [{"formula": "Ba5Nb4O15", "space_group": "P-3m1", "share_of_atoms": 0.75, "formation_energy_eV_per_atom": -3.21, "structure_is_from": "the Materials Project"}, {"formula": "La2Ti2O7", "space_group": "P2_1", "share_of_atoms": 0.115, "formation_energy_eV_per_atom": -3.639, "structure_is_from": "the Materials Project"}, {"formula": "La2TiO5", "space_group": "Pnma", "share_of_atoms": 0.083, "formation_energy_eV_per_atom": -3.678, "structure_is_from": "the Materials Project"}, {"formula": "BaTiO3", "space_group": "R3m", "share_of_atoms": 0.052, "formation_energy_eV_per_atom": -3.408, "structure_is_from": "the Materials Project"}], "energy_above_that_mixture_meV_per_atom": 40}, "notes_on_the_results": {"notes": ["Through its 12 O, each Ba shares faces with 4 to 6 Ba, 0 to 3 La, 0 to 3 Ti and 4 to 6 Nb, and corners with 9 Ba, 0 to 3 La and 0 to 3 Nb. Through its 12 O, La shares faces with 7 Ba, 1 Ti and 3 Nb, and corners with 3 Ba, 6 La and 3 Nb. Through its 6 O, Ti shares faces with 7 Ba and 1 La, and corners with 6 Nb. Through its 6 O, Nb1 shares faces with 8 Ba, and corners with 3 Ti and 3 Nb (Nb–O–Nb 177°). Through its 6 O, Nb2 shares faces with 4 Ba and 3 La, and corners with 3 Ba and 3 Ti. Through its 6 O, Nb3 shares faces with 7 Ba, and corners with 3 La and 3 Nb (Nb–O–Nb 177°).", "The formation energy is relative to bcc Ba, double hcp La, ω-Ti (lower in r²SCAN than its usual form), bcc Nb and O₂ molecules.", "Another structure of this formula, one from the Materials Project in space group P3m1 too but with its atoms arranged differently, lies 25 meV per atom below the crystal. That structure has a formation energy of −3.294 eV per atom and 13.9 Å³ per atom, and is listed with 24 atoms in its primitive cell. On its own mesh of k-points, that structure's gap is 3.1 eV in r²SCAN.", "No moments survive from a start with parallel spins.", "The band gap is direct, at A. The conduction bands are as low at Γ, to within 0.01 eV."]}, "run_times": {"relaxation_and_ground_state": ["The learned potential PET-MAD, first guess at the structure, which DFT may not use (24 atoms): 12 s on 4 vCPUs (AMD EPYC).", "r²SCAN single point (24 atoms, 36 k-points, spin-polarised): 26 s on 4 vCPUs (AMD EPYC).", "r²SCAN single point (24 atoms, 196 k-points): 17 s on 16 vCPUs (AMD EPYC).", "r²SCAN relaxation (24 atoms, 36 k-points, 7 steps): 15 s on 16 vCPUs (AMD EPYC).", "r²SCAN single point with band energies, 2 runs (24 atoms, 36 k-points): 12 s (bands at 24 k-points) and 15 s (bands at 46 k-points) on 16 vCPUs (AMD EPYC).", "Together these used 18 vCPU-minutes."]}}